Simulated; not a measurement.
{"capacitor": "A film of polar (Pca2₁) HfO₂ (001), 8 cation planes thick, at the polar bulk's lattice, between TaN(001) electrodes", "model": "It's a periodic stack at 0 K, which starts as one domain with abrupt, coherent interfaces, though the search may move their outermost anions. One slab of the electrode joins the film's top to the next image's bottom, which shorts the capacitor. The cell's area is 52.3 Å², each plane has 4 of the film's cations, and the electrodes are strained onto it. Unless a change is named, the film starts stoichiometric, with each face ending in half of a plane of O, one for each outermost cation. Polarisation is counted from the cubic fluorite's, with every O kept between its two planes of cations.", "method": "Plane-wave PAW DFT in VASP 6.6.1 at 520 eV, with 4 irreducible k-points, Gaussian smearing of 0.15 eV and no spin. For each face the learned potential PET-MAD proposed structures, from a basin-hopping search of the registry and the outermost atoms' places, at one orientation of the electrode. Where it found several low ones, they were ranked by three DFT steps each, in a film of 6 cation planes whose middle was held as in the bulk. The whole stack's atoms and its third cell vector were then relaxed in r²SCAN+rVV10, with PET-MAD proposing the steps. Every other method is a single point on that structure. A barrier is the distance from the Fermi level to the film's band edge, extrapolated to its outermost cations along the straight line of the electrostatic potential at its middle's atoms, whose slope is the field. In a polar (001) fluorite that line is fitted with a tail from each face, which falls to 31% a plane, so its field is the one that the middle would have without the faces' distortions. r²SCAN+rVV10's edges are those of a crystal that repeats the film's middle, on a Γ-centred mesh and without spin–orbit coupling. Each other method's edges are those, moved by its difference from r²SCAN+rVV10 in the bulk. r²SCAN+rVV10, PBEsol, LDA and RPBE, whose gaps are too small, are each self-consistent in the whole stack, as is TASK, whose gap is wider. The values with HSE06's edges keep r²SCAN+rVV10's potential and Fermi level in the stack. The polarisation is the Berry phase of the crystal that repeats the middle, and the displacement field adds the electrons' response to the film's field, by PBEsol's optical permittivity. A layer's offset is null where it lacks a fifth or more of the bulk's anions. A contact is a pair within 1.2 times the sum of its covalent radii, and isn't a bond where anions lie between two metals.", "known_errors": "These ideal interfaces miss our marks against measured ones, which are rough, oxidised and full of defects. Our 52 barriers with HSE06's edges are a mean of 0.6 eV (28%) off, counting three that we couldn't calculate as wholly wrong, and their changes between electrodes 0.47 eV (94%), with 71% of signs right. In GaN the Fermi level always came out too near the valence band, by up to 1.2 eV. In our own tests, HSE06 in the whole stack differed from its edges alone by a mean of 0.15 eV, and by up to 0.7 (25%). An electrode twice as thick moved two stacks' barriers by up to 0.07 eV (3%), and Quantum ESPRESSO matched VASP's PBEsol barriers to a mean of 0.01 eV (under 1%). The barriers' changes on switching also miss our mark. Eight are a mean of 0.7 eV (130%) from measured ones, which is worse than guessing no change. SrRuO₃'s screening length on BaTiO₃ is 2.1 and 3.4 times two measured ones. An electrode twice as thick moved two stacks' changes by 0.05 eV (14 and 10%). Faces of nearly the same energy can have very different barriers, and the search can miss a lower one. Between HfO₂, Hf₀.₅Zr₀.₅O₂ and ZrO₂ on one electrode, beyond the usual shift between those films, 30% of the barriers differed by over 0.25 eV (14% of their mean), and the worst by 2.5 eV, which can reverse the change on switching. So such a difference may come from the face that was found, and not from the film or electrode.", "numerical_checks": "The relaxation took 18 DFT points, and left a largest force of 0.027 eV/Å. With the faces' tails fitted, r²SCAN+rVV10's voltage across the film, as the top's barrier less the bottom's, is -0.79 V, where a plain line gives -0.74. A single point with spin ended with no moment over 0.05 µB. A finer k-mesh moves PBEsol's barriers by up to 0.008 eV (0.2% of its gap), and the voltage across the film from -0.739 to -0.726 V (by 2%).", "doubts": ["The electrode is strained by up to 6.4%."], "the_film's_bulk": {"lattice": "stress-free", "atoms_in_its_cell": 12, "that_cell's_r²SCAN+rVV10_edges_A": [5.221, 5.012, 5.035], "angles_deg": [90.0, 90.0, 90.0], "gaps_eV": {"r²SCAN+rVV10": 4.95, "PBEsol": 4.36, "LDA": 4.28, "RPBE": 4.54, "TASK": 5.82, "HSE06": 6.12}, "the_polar_phase's_r²SCAN+rVV10_polarisation_across_the_film_uC_per_cm2": 54.8, "its_PBEsol_optical_permittivity": 5.0}, "the_electrodes": {"crystal": "rock-salt TaN", "face": "TaN(001)", "r²SCAN+rVV10_bulk_a_b_c_A": [4.387, 4.387, 4.387], "principal_strains_to_fit_the_film_percent": [6.4, 2.2], "atomic_planes": 5, "atoms_in_its_first_plane": {"Ta": 5, "N": 5}}, "on_switching": {"about": "The downward state is the upward one inverted. Each polarity has its own lowest interfaces, so these include any change in their bonding or registry, which a real electrode may not follow. The effective screening length is ε₀ times the barrier's change over the displacement field's, and is negative where that bonding outweighs the imperfect screening.", "either_electrode": {"electron_barrier_with_the_polarisation_pointing_away_less_towards_it_eV": {"r²SCAN+rVV10": 0.79, "PBEsol": 0.74, "LDA": 0.73, "RPBE": 0.75, "TASK": 0.88, "the_methods_agree_in_sign": "yes", "PBEsol_on_a_finer_k-mesh": 0.73}, "r²SCAN+rVV10_effective_screening_length_A": 0.076}}, "polarised_upwards": {"outcome": "It stays polar, with 87% of the bulk's polarisation across its middle.", "between_the_outermost_cation_planes_A": 17.75, "barriers_at_the_bottom_and_top_eV": {"HSE06's edges on r²SCAN+rVV10's line-up": {"for_electrons": [2.24, 1.45], "for_holes": [3.86, 4.65]}, "r²SCAN+rVV10": {"for_electrons": [1.82, 1.03], "for_holes": [3.11, 3.9]}, "PBEsol": {"for_electrons": [1.61, 0.87], "for_holes": [2.74, 3.48]}, "LDA": {"for_electrons": [1.55, 0.82], "for_holes": [2.72, 3.45]}, "RPBE": {"for_electrons": [1.71, 0.96], "for_holes": [2.82, 3.57]}, "TASK": {"for_electrons": [2.26, 1.38], "for_holes": [3.54, 4.42]}, "PBEsol_on_a_finer_k-mesh": {"for_electrons": [1.6, 0.87], "for_holes": [2.75, 3.48]}}, "upward_field_in_the_film_MV_per_cm": {"r²SCAN+rVV10": -4.5, "PBEsol": -4.2, "LDA": -4.1, "RPBE": -4.2, "TASK": -4.9}, "r²SCAN+rVV10_in_the_middle": {"upward_polarisation_of_its_structure_at_no_field_uC_per_cm2": 47.9, "upward_displacement_field_uC_per_cm2": 46.0, "strain_across_the_film_percent": 0.2}, "r²SCAN+rVV10_cation_planes_from_the_bottom": {"height_A": [0.0, 2.58, 5.1, 7.63, 10.15, 12.67, 15.2, 17.75], "cations'_offset_above_their_layer's_anions_A": [null, 0.25, 0.25, 0.26, 0.26, 0.26, 0.24, null], "that_offset_in_the_bulk_A": [0.29, 0.29, 0.29, 0.29, 0.29, 0.29, 0.29, 0.29], "states_at_the_Fermi_level_per_eV_and_cation": [0.023, 0.00071, 7.5e-05, 1e-05, 4.4e-05, 0.00087, 0.0068, 0.084], "nearest_phase_of_each_pair_of_neighbouring_layers": ["polar upwards", "polar upwards", "polar upwards", "polar upwards", "polar upwards", "polar upwards", "polar upwards, but distorted"], "cations'_mean_Bader_charge_e": [2.49, 2.66, 2.66, 2.66, 2.66, 2.66, 2.64, 2.51]}, "r²SCAN+rVV10_interfaces": {"bottom": {"outermost_cations_to_the_electrode's_first_plane_A": 3.04, "that_plane's_buckling_A": 0.15, "outermost_non-metals'_heights_beyond_those_cations_A": {"O": [1.12, 1.12, 1.14, 1.3]}, "contacts_from_the_film_to_the_electrode": [{"pair": "O–Ta", "per_nm2": 7.6, "shortest_and_mean_A": [1.93, 1.99]}, {"pair": "Hf–N", "per_nm2": 1.9, "shortest_and_mean_A": [2.48, 2.48]}, {"pair": "Hf–Ta", "per_nm2": 17.2, "shortest_and_mean_A": [3.24, 3.57]}], "Bader_charge_of_the_electrode's_nearer_half_e_per_nm2": 2.57, "outermost_non-metals'_mean_Bader_charges_e": {"O": -1.3}, "search": "PET-MAD relaxed 192 structures, and DFT tried 4. In J/m² over the chosen one they had 0.00, 0.16, 0.02, 0.08 in r²SCAN+rVV10, roughly, and 0.00, 0.06, 0.10, 0.12 on PET-MAD."}, "top": {"outermost_cations_to_the_electrode's_first_plane_A": 2.41, "that_plane's_buckling_A": 1.45, "outermost_non-metals'_heights_beyond_those_cations_A": {"O": [0.48, 0.5, 0.54, 0.69]}, "contacts_from_the_film_to_the_electrode": [{"pair": "O–Ta", "per_nm2": 7.6, "shortest_and_mean_A": [2.03, 2.07]}, {"pair": "Hf–N", "per_nm2": 7.6, "shortest_and_mean_A": [2.13, 2.25]}, {"pair": "Hf–Ta", "per_nm2": 28.7, "shortest_and_mean_A": [3.06, 3.46]}], "the_film_is_reconstructed_here": "Its atoms under the outermost cations lie up to 0.6 Å from the bulk's sites.", "Bader_charge_of_the_electrode's_nearer_half_e_per_nm2": -0.89, "outermost_non-metals'_mean_Bader_charges_e": {"O": -1.32}, "search": "PET-MAD relaxed 192 structures, and DFT tried 4. In J/m² over the chosen one they had 0.00, 0.12, 0.19, 0.21 in r²SCAN+rVV10, roughly, and 0.00, 0.14, 0.21, 0.22 on PET-MAD."}}, "r²SCAN+rVV10_structure": {"formula": "O64Hf32Ta25N25", "cell_A": [[5.221, 5.012, 0.0], [-5.221, 5.012, 0.0], [-1.126, -3.366, 31.893]], "only_these_atoms_are_printed": "those from 0.7 Å inside the outermost cations' planes to 3.7 Å outside", "atoms_x_y_z_A": "Ta 0.68 3.12 -3.11; N 0.97 8.33 -3.10; Ta -0.98 7.56 -3.07; Ta 2.35 6.15 -3.06; Ta -2.34 4.45 -3.05; Ta -0.08 0.25 -3.01; N -3.26 6.29 -3.01; N -1.19 2.20 -3.00; N 3.12 4.28 -2.98; N -0.31 5.19 -2.97; O 1.59 6.33 -1.30; O -1.19 7.12 -1.14; O -2.08 4.03 -1.12; O 0.96 3.54 -1.12; Hf -0.26 5.30 -0.49; Hf 2.38 2.55 0.12; Hf 2.46 7.53 0.16; Hf 5.05 4.94 0.21; Hf -2.71 5.18 17.53; Hf 0.37 7.54 17.73; Hf -0.57 2.07 17.82; Hf 2.66 4.23 17.94; O 1.81 6.03 18.24; O 4.64 5.03 18.26; O -1.49 6.76 18.29; O 1.11 2.95 18.44; N -3.54 3.63 18.99; N -1.14 2.13 19.97; Ta -0.02 9.62 20.21; Ta 1.72 6.39 20.28; N 2.96 4.01 20.28; N -0.05 5.04 20.30; Ta -1.11 6.96 20.34; N -3.40 6.06 20.34; Ta -2.20 4.09 20.43; Ta 0.81 3.06 20.45"}}, "notes_on_the_results": {"doubts": ["In this stack, the top electrode's plane 1, counted from the film, rearranged, with atoms 0.5 Å (rms) from its crystal's sites."]}, "run_times": ["r²SCAN+rVV10 relaxation of the film's bulk crystal in VASP (12 atoms): 678 s on 32 vCPUs (AMD EPYC).", "r²SCAN+rVV10, PBEsol, LDA, RPBE, TASK band edges of the film's bulk crystal in VASP (12 atoms): 100 s on 32 vCPUs (AMD EPYC).", "HSE06 band edges of the film's bulk crystal in VASP (12 atoms): 1,671 s on 32 vCPUs (AMD EPYC).", "r²SCAN+rVV10 Berry phases and PBEsol optical permittivity of the film's bulk crystal in VASP (12 atoms): 1,045 s on 32 vCPUs (AMD EPYC).", "r²SCAN+rVV10 relaxation of an electrode's bulk crystal in VASP (8 atoms): 528 s on 16 vCPUs (AMD EPYC).", "search for an interface's structure with the learned potential PET-MAD, 2 runs (98 atoms): 721 to 877 s each on 32 vCPUs (AMD EPYC).", "first relaxation of a capacitor with the learned potential PET-MAD, 8 runs (122 to 146 atoms): 17 to 182 s each on 8 vCPUs (AMD EPYC, Intel Xeon).", "r²SCAN+rVV10 relaxation of a capacitor in VASP, with steps from PET-MAD, 9 runs (122 to 146 atoms): 2,189 to 9,281 s each on 32 vCPUs (AMD EPYC, Intel Xeon).", "r²SCAN+rVV10 single point of a capacitor in VASP, with Bader charges by critic2 (146 atoms): 1,286 s on 32 vCPUs (AMD EPYC).", "PBEsol, LDA, RPBE single points of a capacitor in VASP (146 atoms): 1,362 s on 32 vCPUs (AMD EPYC).", "PBEsol single point of a capacitor in VASP (146 atoms): 970 s on 32 vCPUs (Intel Xeon).", "r²SCAN+rVV10 single point of a capacitor with spin in VASP (146 atoms): 3,679 s on 32 vCPUs (AMD EPYC).", "TASK single point of a capacitor in VASP (146 atoms): 1,174 s on 32 vCPUs (AMD EPYC).", "r²SCAN+rVV10 band edges and Berry phase of a crystal that repeats the film's middle in VASP (12 atoms): 71 s on 32 vCPUs (Intel Xeon)."]}